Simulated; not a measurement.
{"formula": "K5PuO5", "space_group": "C2/c", "property": "relaxed structure and formation energy", "method": {"name": "r²SCAN+U (U = 1 eV on Pu)", "program": "dft", "known_error": "On 18 oxides and halides of Np and Pu in our tests, each left out of the fit of its elements' energies, it missed measured formation enthalpies by 0.04 eV per atom on average, but, partly against estimated enthalpies, it put some halides 0.05 to 0.27 too low."}, "notes": ["A learned potential took the relaxation's first steps, and DFT finished it. No distortion of lower symmetry was looked for, except any that an order of spins or orbitals brings, so the crystal may be unstable against one.", "The values with spin–orbit coupling rest on a further run, with no atom moved and the spins started along c. All the others leave it out.", "The hull is built from a list of measured and predicted phases of these elements, in the same method. Most of those were relaxed by a learned potential and then loosely by DFT, which in a few left the potential's cell as it was.", "The energies of the metals with a U, and of O₂, F₂ and Cl₂, each have a shift that is fitted to measured formation enthalpies.", "The density takes Pu's mass number as 244.", "A label such as K1 counts that element's sites, in the structure's order.", "The formation energy is relative to bcc K, Pu's fitted energy and O₂'s fitted energy.", "Our list of phases has no other structure of this formula, so none was compared.", "The moments on plutonium are the spins alone, without the orbital moment, which opposes the spin and is usually as large or larger. The real moments on plutonium, and their order, may be quite different, or they may vanish.", "Plutonium has no stable isotope, so this crystal is radioactive.", "The formation energy isn't corrected for spin–orbit coupling.", "In our tests on NpO₂ and PuO₂, the gap in r²SCAN+U was 0.9 to 1.4 eV too narrow (against the measured gaps in McCleskey et al., J. Appl. Phys. 113, 013515, 2013).", "r²SCAN+U can choose the wrong magnetic order, or give one to a crystal that really has none."], "caution": "Some of these results are doubtful; see the notes after them.", "values": {"formation_energy_eV_per_atom": -2.052, "energy_above_hull_meV_per_atom": 0, "band_gap_eV": 1.5, "gap_is_direct": false, "least_direct_gap_eV": 1.55, "density_g_per_cm3": 3.96, "volume_Å3_per_atom": 19.81, "magnetic_order": "ferromagnetic", "kind_of_order_is_decided_in_this_method": false, "net_moment_μB_per_formula_unit": 3.0, "band_gap_with_spin_orbit_eV": 1.41, "dimensions_of_bonding": 3, "is_polar": false, "nearest_neighbours_Å": {"Pu–O": 2.07, "K–O": 2.6}, "neighbours": {"K1": "5 O (2 at 2.63, 1 at 2.65 and 2 at 2.66 Å) [distorted KO₅ square pyramid]", "K2 and K3": "5 O at 2.60 to 2.93 Å", "Pu": "5 O (2 at 2.07, 1 at 2.10 and 2 at 2.13 Å) [PuO₅ square pyramid]", "O1, O2 and O3": "1 Pu at 2.07 to 2.13 Å and 5 K at 2.60 to 2.93 Å"}, "shortest_distances_of_other_pairs_Å": {"K–K": 3.39, "K–Pu": 3.65}, "lowest_mixture_of_other_formulas": [{"formula": "K6PuO6", "space_group": "R-3", "share_of_atoms": 0.591, "formation_energy_eV_per_atom": -1.988, "structure_is_by_analogy": true}, {"formula": "K2PuO3", "space_group": "C2/c", "share_of_atoms": 0.273, "formation_energy_eV_per_atom": -2.594, "structure_is_by_analogy": true}, {"formula": "K2O", "space_group": "Fm-3m", "share_of_atoms": 0.136, "formation_energy_eV_per_atom": -1.216, "structure_is_from": "the Materials Project"}], "energy_above_that_mixture_meV_per_atom": -3}, "structure": {"cell": {"a": 7.225, "b": 10.925, "c": 11.524, "beta": 106.57}, "sites": [["K", "4e", 0, 0.0823, 0.25], ["K", "8f", 0.133, 0.1257, 0.5559], ["K", "8f", 0.1578, 0.3746, 0.082], ["Pu", "4e", 0, 0.6475, 0.25], ["O", "4e", 0, 0.8394, 0.25], ["O", "8f", 0.1424, 0.3634, 0.6181], ["O", "8f", 0.2347, 0.112, 0.115]], "relaxed_in": "r²SCAN+U (U = 1 eV on Pu)", "before_relaxation": {"source": "a guess, made by putting other elements into another crystal's structure, and relaxing or resizing it with learned potentials", "space_group": "C2/c", "cell": {"a": 7.24, "b": 10.871, "c": 11.652, "beta": 107.01}, "sites": [["K", "4e", 0, 0.0867, 0.25], ["K", "8f", 0.1292, 0.1285, 0.5553], ["K", "8f", 0.1573, 0.3772, 0.0806], ["Pu", "4e", 0, 0.6472, 0.25], ["O", "4e", 0, 0.8394, 0.25], ["O", "8f", 0.1418, 0.3668, 0.6185], ["O", "8f", 0.2368, 0.1168, 0.1173]]}}, "notes_on_the_results": {"notes": ["The lowest orders that were compared lie within 1 meV per magnetic atom of each other, so in this method the crystal would order only below about 10 K, if at all, unless other pairs of spins couple more strongly.", "The relaxed crystal is itself among the listed phases, one built by analogy with a form of Na₅NbO₅.", "The magnetic order is undecided, since the lowest states are too close to rank with confidence.", "The gap depends on the order: in r²SCAN+U and on the same k-points, another state, with opposed spins and no net moment, has a gap that is 0.06 eV wider.", "An order of the f orbitals shifts atoms by up to 0.01 Å, which is averaged out in the structure that is given.", "Occupations of the f shells' natural orbitals, out of 1 for each spin, with U = 1 eV on Pu: Pu, majority 0.99 × 2, 0.95, 0.48, 0.32, 0.16, 0.15 and minority 0.23, 0.21, 0.12, 0.10, 0.07 × 2, 0.01. These 5f orbitals are found without spin–orbit coupling, which would mix them, so the real states are combinations of them.", "The electrons with a U may settle in several states, and this is the lowest that a search found in this cell. The orbitals with a U have less symmetry than the starting structure, and the atoms were free to follow.", "The band gap is indirect, from the zone-boundary point k = (0, 1, 0) to a point near k = (0.3, 0, −0.53). Both edges of the gap belong to the majority spin. The least direct gap within one spin lies at the zone-boundary point k = (0, 1, 0). Here k is in the reciprocal axes of the conventional cell."]}, "run_times": {"relaxation_and_ground_state": ["The learned potential PET-OMat, first guess at the structure, which DFT may not use (22 atoms): 9 s on 4 vCPUs (AMD EPYC).", "r²SCAN+U single point, 21 runs (spin-polarised): from 29 s (22 atoms, 30 k-points) to 17 min (88 atoms, 24 k-points) on 16 vCPUs, summing to 47 min.", "r²SCAN+U single point, 3 runs (22 atoms, light settings): from 25 s (30 k-points) to 86 s (12 k-points, spin-polarised) on 4 vCPUs (Intel Xeon), summing to 2.8 min.", "r²SCAN+U search for the lowest filling of the orbitals, 3 runs (22 atoms, 9 k-points, spin-polarised, light settings): 74 s to 7.4 min each on 4 vCPUs (Intel Xeon), summing to 14 min.", "r²SCAN+U relaxation, 6 runs (spin-polarised): from 2.0 min (22 atoms, 30 k-points, 2 steps) to 10 min (22 atoms, 30 k-points, 10 steps) on 16 vCPUs, summing to 38 min.", "r²SCAN+U single point with band energies, 3 runs (22 atoms, spin-polarised): from 79 s (18 k-points, bands at 14 k-points) to 5.0 min (96 k-points, bands at 77 k-points) on 16 vCPUs (Intel Xeon), summing to 11 min.", "r²SCAN+U+SOC single point with band energies (22 atoms, 18 k-points, bands at 14 k-points): 5.8 min on 16 vCPUs (Intel Xeon).", "Together these used 28 vCPU-hours."]}}